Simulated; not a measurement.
{"formula": "Sc7Cl10", "space_group": "C2/m", "property": "magnetic ordering temperature, exchange couplings and magnons", "method": {"name": "r²SCAN fit to collinear orders' energies, with a classical Monte Carlo", "program": "The DFT code and UppASD 6.0.2", "known_error": "On insulators in our tests, it came within a quarter of the measured ordering temperature for 8 of 17, and was mostly too high."}, "notes": ["These values belong to the calculated collinear order, which may well not be the real one, and another order would have others.", "The couplings are from the energies of collinear orders, with the relaxed crystal held. 12 runs were made, in cells of up to 68 atoms, of which 2 are left out, for moments that changed their sizes or directions. The k-meshes have 12 to 40 points. The order's distortion, which is averaged out of the structure, is left out of these runs too. It lowers the calculated order, so the model can understate that order's stability and its ordering temperature.", "The Curie–Weiss temperature is much rougher than an ordering temperature, and can have the wrong sign where couplings compete.", "With the same couplings, quantum spins S would have mean-field and Curie–Weiss temperatures (S + 1)/S times as large as these classical ones.", "An element's sites are numbered as they come in the structure.", "The remaining notes are on the crystal's structure and ground state.", "r²SCAN can choose the wrong magnetic order, or give one to a crystal that really has none."], "caution": "Some of these results are doubtful; see the notes after them.", "structure": {"cell": {"a": 18.981, "b": 3.55, "c": 12.334, "beta": 91.31}, "sites": [["Sc", "2a", 0, 0, 0], ["Sc", "4i", 0.1849, 0, 0.531], ["Sc", "4i", 0.3092, 0, 0.7048], ["Sc", "4i", 0.3316, 0, 0.2471], ["Cl", "4i", 0.1028, 0, 0.3571], ["Cl", "4i", 0.1086, 0, 0.8759], ["Cl", "4i", 0.2172, 0, 0.1449], ["Cl", "4i", 0.4121, 0, 0.4043], ["Cl", "4i", 0.4431, 0, 0.883]], "relaxed_in": "r²SCAN", "starting_structure": "a measured one from the Crystallography Open Database"}, "values": {"curie_temperature_K": null}, "ground_state": {"method": "r²SCAN", "program": "dft", "energy_above_hull_meV_per_atom": 16, "magnetic_order": "ferrimagnetic", "kind_of_order_is_decided_in_this_method": false}, "notes_on_the_results": {"notes": ["The fit is too poor for any of the figures below to be given as a value. Such a misfit comes from couplings of more than two spins, from orbitals that are filled differently in different orders, or from longer couplings than could be fitted.", "They are fitted to E = −Σ J e·e over pairs of unit vectors, so a positive J favours parallel spins. There are 3 couplings, out to 12.3 Å, which take in those of longer bonds. Of the couplings, 2 are too small to tell from none, and taken as none. The fit has no separate term for one bond within that reach. The fit misses the energies by 14 meV per spin, where those energies span 41 meV per spin. The spins are Sc1 0.7 μB, by the orders' net moments.", "The chief couplings in meV, each with the first atom's number of such neighbours and how their spins lie: Sc1–Sc1 −28.1 (2 at 3.55 Å, half opposed).", "All of one atom's couplings add up to: Sc1 0.00 meV. In such a sum each counts as positive where it favours this order. In the model, parallel spins lie 28 meV per spin above this order, with the structure held.", "Cooled in UppASD, the model ends in a spiral or canted state, 28 meV per spin below this order. In that state the Sc1–Sc1 pairs at 3.55 Å that are parallel in this order have a mean cosine of −1.00. The gain is under twice what the fit misses its own energies by, so it doesn't show which state is really lower.", "In a classical Monte Carlo (UppASD) the cooled state orders at 6.0 K, against 217 K in mean field. That state isn't the collinear order that was calculated. Its couplings of over a twentieth of the strongest join the spins only into chains. The Monte Carlo's figure then rests on what little holds the order together, and on the shape of the sample that was simulated, so it isn't given as a value. Whether and where the real crystal orders would also depend on quantum fluctuations and on the anisotropy, which is left out. The Curie–Weiss temperature is −217 K.", "The remaining notes are on the crystal's structure and ground state.", "The magnetic order is undecided, since most of the net moment is that of Sc spins, alone or in chains or layers, on which the other spins' couplings largely cancel, and no order was obtained that differs only in that these alternate.", "The pattern of the opposed spins is in doubt, since the order that was lowest in rougher runs seems to lack a change of structure by which the ground state gained.", "In its magnetic order, a distortion shifts atoms by up to 0.08 Å, which is averaged out in the structure that is given.", "In r²SCAN, a gap as narrow as this crystal's is often half the real one, or less."]}, "run_times": {"this_property": ["r²SCAN single point, 12 runs (spin-polarised): from 19 s (34 atoms, 24 k-points) to 2.6 min (68 atoms, 12 k-points) on 16 vCPUs (AMD EPYC), summing to 12 min.", "UppASD, classical Heisenberg Monte Carlo temperature scan with the model's ground state (4 spins and 4 couplings per cell, supercells of some thousands of spins): 98 s on 16 vCPUs (AMD EPYC).", "Together these used 3.5 vCPU-hours."]}}